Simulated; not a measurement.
{"formula": "In2Se2S", "space_group": "I4_1md", "property": "quasiparticle band gap", "method": {"name": "G₀W₀ from r²SCAN, without phonons or spin–orbit coupling, but for the values that name the coupling", "program": "dft", "known_error": "In our tests on 16 semiconductors with heavy atoms, none an oxide, G₀W₀ from r²SCAN missed the measured band gap by 0.2 eV on average without spin–orbit coupling, and by 0.13 with it."}, "notes": ["For the gap with spin–orbit coupling, each band edge is moved as the coupling moves it in r²SCAN.", "Excitons absorb light below this gap: by some tens of meV in a covalent semiconductor, by up to several tenths of an eV in an oxide, and by 1 to 4 eV where molecular ions or separate groups, such as NO₂⁻ or VO₄³⁻, hold them.", "The DFT code gives the quasiparticle levels, and our own scripts extrapolate them in plane waves and k-points and interpolate them onto a denser mesh of k-points."], "values": {"band_gap_eV": 2.86, "gap_type": "direct", "valence_top_at": "Γ", "conduction_bottom_at": "Γ", "least_direct_gap_eV": 2.86, "numerical_error_eV": 0.07, "quasiparticle_weight_at_valence_top": 0.76, "quasiparticle_weight_at_conduction_bottom": 0.8, "gap_between_the_same_states_in_r²SCAN_eV": 1.88, "gap_between_the_same_states_with_bare_exchange_eV": 7.7, "band_gap_with_spin_orbit_eV": 2.81, "least_direct_gap_with_spin_orbit_eV": 2.81}, "structure": {"cell": {"a": 7.421, "c": 11.952}, "sites": [["In", "8b", 0, 0.2388, 0], ["Se", "8b", 0, 0.24, 0.2171], ["S", "4a", 0, 0, 0.6297]], "relaxed_in": "r²SCAN+rVV10", "starting_structure": "a calculated one from the Alexandria database"}, "ground_state": {"method": "r²SCAN+rVV10", "program": "dft", "energy_above_hull_meV_per_atom": 86, "band_gap_eV": 1.82, "magnetic_order": "none"}, "notes_on_the_results": {"notes": ["G₀W₀ starts from r²SCAN without rVV10, whose gap on this structure is 1.88 eV.", "On 16 k-points, with the screening and the empty bands cut off at 100 eV, G₀W₀'s gap is an unconverged 2.72 eV. Extrapolating the mesh, from 8 and 16 points, changes that by +0.06 eV. Extrapolating the basis, by runs with harder PAW files and cutoffs of up to 260 eV on a coarser mesh, and by a remainder that is fitted to higher cutoffs in small cells, changes it by +0.09 eV. The numerical error is about ±0.07 eV, mostly from the basis."]}, "run_times": {"this_property": ["G₀W₀@r²SCAN quasiparticle energies with their ground state, 5 runs (10 atoms): from 19 s (4 k-points, 811 bands, 100 eV screening cutoff) to 71 s (4 k-points, 1,664 bands, 165 eV screening cutoff) on 4 vCPUs (AMD EPYC), summing to 3.5 min.", "G₀W₀@r²SCAN quasiparticle energies with their ground state (10 atoms, 4 k-points, 3,213 bands, 260 eV screening cutoff): 98 s on 16 vCPUs (Intel Xeon).", "r²SCAN+rVV10 single point with band energies (10 atoms, 3×3×3 k-mesh, bands at 2 k-points): 6 s on 4 vCPUs (Intel Xeon 6975P-C).", "r²SCAN single point, 2 runs (10 atoms): 5 s (3×3×3 k-mesh) and 13 s (5×5×5 k-mesh) on 4 vCPUs (Intel Xeon).", "r²SCAN single point with band energies, 3 runs (10 atoms, 3×3×3 k-mesh): from 9 s (bands at 8 k-points) to 32 s (bands at 42 k-points) on 4 vCPUs (Intel Xeon), summing to 53 s.", "r²SCAN+SOC single point with band energies (10 atoms, 3×3×3 k-mesh, with a search for the band edges over many further k-points): 14 s on 16 vCPUs (AMD EPYC).", "Together these used 49 vCPU-minutes."]}}